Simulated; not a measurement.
{"formula": "Li3Nb4VO12", "space_group": "P1", "property": "Bader charges", "method": {"name": "r²SCAN+U (U = 1 eV on V), with Bader's analysis of the density", "program": "our DFT code", "known_error": "In our tests on over 100 crystals, our DFT code's and VASP's mean charges of an element differed by 0.01 e in the median, and by about 0.3 e at most, in perchlorates, where our DFT code's match a calculation with all the electrons."}, "notes": ["Sites are numbered by element in the order of the structure's list, and are given only where an element's atoms differ by 0.05 e or more.", "A Bader charge is not an oxidation state: in a salt it's usually smaller, and in an alloy it also counts how the atoms share the space.", "Our own script averages the atoms' charges, and gives any maximum of the density on a bond between two like atoms of a non-metal or metalloid to those atoms.", "Electrons between the atoms, as in an electride, count as an atom's unless the density has a maximum there.", "The remaining notes are on the crystal's structure and ground state.", "r²SCAN+U can choose the wrong magnetic order, or give one to a crystal that really has none."], "caution": "The crystal's structure or ground state is in some doubt; see the notes after the results.", "values": {"mean_charges_e": {"Li": 0.91, "Nb": 2.77, "V": 1.62, "O": -1.29}, "charges_of_unlike_sites_e": {"Nb1": 2.82, "Nb2": 2.73, "Nb3": 2.8, "Nb4": 2.73, "O1": -1.3, "O2": -1.27, "O3": -1.26, "O4": -1.26, "O5": -1.31, "O6": -1.31, "O7": -1.27, "O8": -1.3, "O9": -1.3, "O10": -1.31, "O11": -1.26, "O12": -1.27}, "mean_basin_volumes_Å3": {"Li": 3.1, "Nb": 9.3, "V": 9.3, "O": 13.2}}, "structure": {"cell": {"a": 5.151, "b": 5.548, "c": 7.551, "alpha": 95.49, "beta": 90.03, "gamma": 90.2}, "sites": [["Li", "1a", 0, 0, 0], ["Li", "1a", 0.0036, 0.9986, 0.5051], ["Li", "1a", 0.4992, 0.5009, 0.506], ["Nb", "1a", 0.0044, 0.5623, 0.7111], ["Nb", "1a", 0.4977, 0.0694, 0.2238], ["Nb", "1a", 0.5077, 0.0615, 0.7165], ["Nb", "1a", 0.9969, 0.5783, 0.2183], ["V", "1a", 0.4976, 0.4627, 0.0207], ["O", "1a", 0.1314, 0.6007, 0.9572], ["O", "1a", 0.177, 0.9044, 0.2668], ["O", "1a", 0.1959, 0.2834, 0.6367], ["O", "1a", 0.3029, 0.7835, 0.6408], ["O", "1a", 0.3222, 0.407, 0.2674], ["O", "1a", 0.3666, 0.1041, 0.9588], ["O", "1a", 0.6289, 0.0967, 0.4617], ["O", "1a", 0.6771, 0.4142, 0.7706], ["O", "1a", 0.6858, 0.7757, 0.1356], ["O", "1a", 0.8056, 0.2784, 0.1355], ["O", "1a", 0.8197, 0.91, 0.7665], ["O", "1a", 0.8719, 0.5984, 0.4601]], "relaxed_in": "r²SCAN+U (U = 1 eV on V)", "starting_structure": "a calculated one from the Materials Project"}, "ground_state": {"method": "r²SCAN+U", "program": "our DFT code", "energy_above_hull_meV_per_atom": 30, "magnetic_order": "ferromagnetic"}, "notes_on_the_results": {"notes": ["The remaining notes are on the crystal's structure and ground state.", "The ground state's Fermi level lies about 0.5 eV above a gap of about 0.5 eV, with 1 electron between them for every 20 atoms.", "The crystal comes out as a metal with its U, which suits insulators: a U favours moments, and an order of charges or orbitals that would open a gap can be missed."]}, "run_times": {"this_property": ["Our DFT code, r²SCAN+U single point with Bader charges (20 atoms, 512 k-points, spin-polarised): 4.0 min on 16 vCPUs (Intel Xeon)."]}}